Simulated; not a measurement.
{"formula": "Rb2LiGdBr6", "space_group": "Fm-3m", "property": "Mössbauer parameters", "of": {"nucleus": "155Gd"}, "method": {"name": "r²SCAN+rVV10", "program": "dft", "known_error": "In our tests its isomer shifts missed 17 measured ones by 0.02 mm/s on average, of a range of 0.7."}, "notes": ["The parameters are for atoms at rest. Velocities are for the γ ray of 86.5 keV.", "The isomer shift is against a source in SmPd₃, from the density at the nucleus by a straight line that is fitted to the measured shifts of 17 sites. Thirteen of those sites are in closely related silicides, and none is in an oxide.", "The remaining notes are on the crystal's structure and ground state.", "The gap of a halide in r²SCAN+rVV10 is typically 25 to 35% too narrow, by our tests.", "r²SCAN+rVV10 can choose the wrong magnetic order, or give one to a crystal that really has none."], "caution": "The crystal's structure or ground state is in some doubt; see the notes after the results.", "structure": {"cell": {"a": 10.906}, "sites": [["Rb", "8c", 0.25, 0.25, 0.25], ["Li", "4a", 0, 0, 0], ["Gd", "4b", 0.5, 0.5, 0.5], ["Br", "24e", 0.2446, 0, 0]], "relaxed_in": "r²SCAN+rVV10", "starting_structure": "a calculated one from the Open Quantum Materials Database"}, "values": {"sites": {"Gd": {"isomer_shift_mm_per_s": 0.51, "quadrupole_coupling_mm_per_s": 0}}}, "ground_state": {"method": "r²SCAN+rVV10", "program": "dft", "energy_above_hull_meV_per_atom": 24, "magnetic_order": "ferromagnetic", "kind_of_order_is_decided_in_this_method": false}, "notes_on_the_results": {"notes": ["No hyperfine field is given, since in our tests at Eu and Gd its contact part was 3 to 8 times the whole measured field.", "The remaining notes are on the crystal's structure and ground state.", "The magnetic order is undecided, since the lowest states are too close to rank with confidence. The spins lie 7.7 Å or more apart and hardly couple, so they would be paramagnetic at all but the lowest temperatures."]}, "run_times": {"this_property": ["r²SCAN+rVV10 single point with electric field gradients (10 atoms, 128 k-points, spin-polarised): 65 s on 4 vCPUs (Intel Xeon)."]}}